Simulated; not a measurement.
{"material": "W(110) on AlN(11−20) (wurtzite structure)", "family": "metal films on covalent crystals", "design": {"metal": "W(110)", "substrate": "AlN(11-20)"}, "interface": "W(110) on AlN(11−20) (wurtzite structure)", "metal_structure": "bcc", "model": "A clean film on a clean face, at 0 K. It is strained to a common cell with at least six of its atoms to a layer, and never to a smaller one or a multiple of that, even where the two lattices match, so it usually meets the face at many different sites. The work of adhesion is the work to part them, or twice the metal's surface energy if that is less. The contact angle follows from it by the Young–Dupré equation.", "method": "r²SCAN+rVV10 with PAW at 450 eV, in the DFT code. The learned potential PET-MAD searched for the face's reconstruction and the film's placing, and DFT relaxed the lowest that it found, with the ceramic's lower half held and the film's outer layers rigid. There is no dipole correction. Each material's crystal and surface energy, and an insulator's band edges, were calculated once beforehand, and aren't among this design's timed runs.", "check_against_measurements": {"summary": "This method failed its check. The work of adhesion was compared with published wetting, mostly read at second hand. Nearly all is of liquid drops, whose works were divided by 0.78, the median ratio of the liquids' measured tensions to the calculated surface energies. On 27 pairs, changes were 0.65 J/m² off, where 0.45 was allowed and predicting none gives 0.61, and the values were 0.7 J/m² too high on average, perhaps because the measured faces were oxidised. Changes of metal on one crystal were 0.44 off, against 0.70, and changes of crystal 0.92, against 0.36. The angle was not scored, and the height and the barrier are unchecked. Only six of the listed crystals were compared, and no film of Sb, Bi or a compound.", "properties": {}}, "work_of_adhesion_J_per_m2": 2.6, "work_to_part_J_per_m2": 2.6, "work_to_part_before_sides_relax_J_per_m2": 3.57, "work_to_part_by_PET_MAD_J_per_m2": 2.02, "given_back_as_sides_relax_J_per_m2": {"film": 0.42, "ceramic": 0.55}, "contact_angle_degrees": 110, "metal_surface_energy_J_per_m2": 3.91, "ceramic_surface_energy_mean_of_both_faces_J_per_m2": 2.71, "first_layer_above_highest_ceramic_atom_angstrom": 2.03, "first_layer_to_nearest_ceramic_atom": {"W–Al": {"least_angstrom": 2.53, "mean_angstrom": 2.73, "film_atoms": 11, "film_atoms_near_the_least": 9, "near_means_within_angstrom": 0.35}, "W–N": {"least_angstrom": 2.09, "mean_angstrom": 2.58, "film_atoms": 11, "film_atoms_near_the_least": 5, "near_means_within_angstrom": 0.35}}, "in_the_top_angstrom_of_a_cell_of_the_bare_face": "2 N and 2 Al", "area_angstrom2": 80.2, "film_principal_strains": [0.0252, 0.0061], "angle_as_laid_between_film_shortest_in_plane_bond_and_face_shortest_repeat_degrees": 10.2, "k_mesh": [5, 2, 1], "electron_barrier_with_HSE06_edges_eV": 2.67, "ceramic_HSE06_gap_on_its_mesh_eV": 5.63, "barrier_range_over_the_middle_atoms_eV": 0.27, "barrier_definition": "The bulk's HSE06 conduction edge, lined up on the electrostatic potential at the slab's middle atoms, less the slab's r²SCAN+rVV10 Fermi level. The range is the span of those atoms' line-ups. That span is between single sites of a thin, relaxed slab, and isn't the mean's error. In 173 test designs the innermost atoms alone moved the mean by at most about 0.25 eV.", "bulk_HSE06_and_r2SCAN_edges_seconds_on_16_CPUs": 20, "structure_relaxed_by_PET_MAD": {"cell_angstrom": [[-5.374, 0.0, 0.0], [0.0, -14.918, 0.0], [0.0, 0.0, 27.588]], "elements": ["Al", "Al", "Al", "Al", "Al", "Al", "N", "N", "N", "N", "N", "N", "Al", "Al", "Al", "N", "N", "N", "Al", "Al", "Al", "N", "N", "N", "Al", "Al", "Al", "N", "N", "N", "Al", "Al", "Al", "N", "N", "N", "Al", "Al", "Al", "Al", "Al", "Al", "N", "N", "N", "N", "N", "N", "Al", "Al", "Al", "Al", "Al", "Al", "N", "N", "N", "N", "N", "N", "Al", "Al", "Al", "N", "N", "N", "Al", "Al", "Al", "N", "N", "N", "W", "W", "W", "W", "W", "W", "W", "W", "W", "W", "W", "W", "W", "W", "W", "W", "W", "W", "W", "W", "W", "W", "W", "W", "W", "W", "W", "W", "W", "W", "W", "W", "W", "W", "W", "W", "W", "W", "W", "W", "W", "W", "W", "W"], "positions_angstrom": [[-0.736, -10.03, 5.665], [-0.736, -5.057, 5.665], [-0.736, -0.084, 5.665], [-4.64, -7.544, 5.665], [-4.64, -2.571, 5.665], [-4.64, -12.517, 5.665], [-0.895, -6.821, 5.5], [-0.895, -1.849, 5.5], [-0.895, -11.794, 5.5], [-4.481, -9.308, 5.5], [-4.481, -4.335, 5.5], [-4.481, -14.28, 5.5], [-3.575, -9.928, 6.987], [-3.575, -4.956, 6.987], [-3.575, -14.901, 6.987], [-3.582, -6.853, 7.018], [-3.582, -1.881, 7.018], [-3.582, -11.826, 7.018], [-1.8, -7.442, 6.987], [-1.8, -2.469, 6.987], [-1.8, -12.414, 6.987], [-1.794, -9.339, 7.019], [-1.794, -4.367, 7.019], [-1.794, -14.312, 7.019], [-0.896, -9.942, 8.59], [-0.896, -4.969, 8.59], [-0.896, -14.914, 8.59], [-0.896, -6.867, 8.59], [-0.896, -1.894, 8.59], [-0.896, -11.84, 8.59], [-4.479, -7.456, 8.59], [-4.479, -2.483, 8.59], [-4.479, -12.428, 8.59], [-4.479, -9.353, 8.59], [-4.479, -4.38, 8.59], [-4.479, -14.326, 8.59], [-3.605, -9.938, 10.152], [-3.564, -4.985, 10.1], [-3.573, -14.914, 10.11], [-1.795, -7.474, 10.126], [-1.809, -2.491, 10.119], [-1.779, -12.416, 10.134], [-3.587, -6.883, 10.166], [-3.593, -1.884, 10.16], [-3.578, -11.843, 10.177], [-1.804, -9.37, 10.169], [-1.786, -4.38, 10.122], [-1.787, -14.317, 10.142], [-0.954, -9.907, 11.779], [-0.834, -4.982, 11.621], [-0.892, -14.955, 11.667], [-4.483, -7.449, 11.753], [-4.52, -2.47, 11.71], [-4.439, -12.453, 11.738], [-0.882, -6.859, 11.67], [-0.928, -1.905, 11.689], [-0.848, -11.822, 11.708], [-4.532, -9.359, 11.73], [-4.458, -4.338, 11.618], [-4.493, -14.342, 11.667], [-3.664, -10.043, 13.229], [-3.528, -4.849, 13.11], [-3.589, -0.007, 13.158], [-3.601, -6.692, 13.233], [-3.666, -1.956, 13.339], [-3.49, -11.942, 13.349], [-1.874, -7.347, 13.169], [-1.826, -2.501, 13.217], [-1.682, -12.539, 13.165], [-1.977, -9.206, 13.24], [-1.68, -4.403, 13.153], [-1.809, -14.388, 13.177], [-5.266, -10.24, 15.544], [-2.746, -8.968, 15.458], [-5.739, -7.546, 15.501], [-4.682, -13.001, 15.332], [-2.384, -11.623, 15.489], [-4.226, -15.732, 15.505], [-1.74, -14.406, 15.264], [-3.926, -18.389, 15.45], [-6.66, -16.994, 15.724], [-3.414, -21.163, 15.379], [-6.392, -19.638, 15.093], [-6.733, -9.595, 17.661], [-4.283, -8.208, 17.662], [-1.833, -6.851, 17.59], [-6.252, -12.338, 17.603], [-3.82, -10.933, 17.648], [-5.733, -14.974, 17.666], [-3.315, -13.646, 17.599], [-5.245, -17.766, 17.682], [-2.826, -16.343, 17.696], [-4.774, -20.441, 17.636], [-2.355, -19.11, 17.592], [-5.265, -10.266, 19.852], [-2.822, -8.91, 19.852], [-5.754, -7.553, 19.852], [-4.777, -12.978, 19.852], [-2.334, -11.622, 19.852], [-4.288, -15.69, 19.852], [-1.845, -14.334, 19.852], [-3.8, -18.403, 19.852], [-6.731, -17.047, 19.852], [-3.311, -21.115, 19.852], [-6.242, -19.759, 19.852], [-6.731, -9.588, 22.088], [-4.288, -8.231, 22.088], [-1.845, -6.875, 22.088], [-6.242, -12.3, 22.088], [-3.8, -10.944, 22.088], [-5.754, -15.012, 22.088], [-3.311, -13.656, 22.088], [-5.265, -17.725, 22.088], [-2.822, -16.369, 22.088], [-4.777, -20.437, 22.088], [-2.334, -19.081, 22.088]]}, "structure_relaxed_by_DFT": {"cell_angstrom": [[-5.374, 0.0, 0.0], [0.0, -14.918, 0.0], [0.0, 0.0, 27.588]], "elements": ["Al", "Al", "Al", "Al", "Al", "Al", "N", "N", "N", "N", "N", "N", "Al", "Al", "Al", "N", "N", "N", "Al", "Al", "Al", "N", "N", "N", "Al", "Al", "Al", "N", "N", "N", "Al", "Al", "Al", "N", "N", "N", "Al", "Al", "Al", "Al", "Al", "Al", "N", "N", "N", "N", "N", "N", "Al", "Al", "Al", "Al", "Al", "Al", "N", "N", "N", "N", "N", "N", "Al", "Al", "Al", "N", "N", "N", "Al", "Al", "Al", "N", "N", "N", "W", "W", "W", "W", "W", "W", "W", "W", "W", "W", "W", "W", "W", "W", "W", "W", "W", "W", "W", "W", "W", "W", "W", "W", "W", "W", "W", "W", "W", "W", "W", "W", "W", "W", "W", "W", "W", "W", "W", "W", "W", "W", "W", "W"], "positions_angstrom": [[-0.736, -10.03, 5.665], [-0.736, -5.057, 5.665], [-0.736, -0.084, 5.665], [-4.64, -7.544, 5.665], [-4.64, -2.571, 5.665], [-4.64, -12.517, 5.665], [-0.895, -6.821, 5.5], [-0.895, -1.849, 5.5], [-0.895, -11.794, 5.5], [-4.481, -9.308, 5.5], [-4.481, -4.335, 5.5], [-4.481, -14.28, 5.5], [-3.575, -9.928, 6.987], [-3.575, -4.956, 6.987], [-3.575, -14.901, 6.987], [-3.582, -6.853, 7.018], [-3.582, -1.881, 7.018], [-3.582, -11.826, 7.018], [-1.8, -7.442, 6.987], [-1.8, -2.469, 6.987], [-1.8, -12.414, 6.987], [-1.794, -9.339, 7.019], [-1.794, -4.367, 7.019], [-1.794, -14.312, 7.019], [-0.896, -9.942, 8.59], [-0.896, -4.969, 8.59], [-0.896, -14.914, 8.59], [-0.896, -6.867, 8.59], [-0.896, -1.894, 8.59], [-0.896, -11.84, 8.59], [-4.479, -7.456, 8.59], [-4.479, -2.483, 8.59], [-4.479, -12.428, 8.59], [-4.479, -9.353, 8.59], [-4.479, -4.38, 8.59], [-4.479, -14.326, 8.59], [-3.618, -9.935, 10.155], [-3.569, -4.981, 10.109], [-3.576, -14.917, 10.112], [-1.798, -7.475, 10.13], [-1.81, -2.493, 10.127], [-1.784, -12.42, 10.131], [-3.59, -6.88, 10.162], [-3.596, -1.887, 10.157], [-3.58, -11.84, 10.17], [-1.821, -9.365, 10.143], [-1.792, -4.386, 10.115], [-1.793, -14.318, 10.127], [-0.986, -9.911, 11.76], [-0.849, -4.992, 11.627], [-0.895, -14.954, 11.66], [-4.484, -7.453, 11.754], [-4.53, -2.467, 11.726], [-4.455, -12.448, 11.732], [-0.89, -6.875, 11.677], [-0.937, -1.902, 11.681], [-0.862, -11.817, 11.681], [-4.568, -9.355, 11.699], [-4.475, -4.339, 11.608], [-4.502, -14.334, 11.645], [-3.742, -10.037, 13.233], [-3.562, -4.824, 13.129], [-3.592, 0.01, 13.146], [-3.604, -6.693, 13.249], [-3.67, -1.931, 13.342], [-3.538, -11.949, 13.369], [-1.866, -7.397, 13.192], [-1.83, -2.504, 13.235], [-1.707, -12.51, 13.15], [-2.056, -9.265, 13.19], [-1.702, -4.407, 13.132], [-1.824, -14.35, 13.133], [-5.176, -10.19, 15.538], [-2.636, -8.91, 15.391], [-5.593, -7.505, 15.463], [-4.631, -12.954, 15.302], [-2.293, -11.56, 15.455], [-4.184, -15.655, 15.494], [-1.67, -14.402, 15.216], [-3.885, -18.312, 15.414], [-6.62, -16.967, 15.673], [-3.296, -21.139, 15.375], [-6.322, -19.506, 15.104], [-6.656, -9.536, 17.606], [-4.194, -8.163, 17.628], [-1.744, -6.802, 17.55], [-6.168, -12.288, 17.569], [-3.736, -10.886, 17.602], [-5.664, -14.927, 17.632], [-3.239, -13.59, 17.553], [-5.161, -17.715, 17.648], [-2.761, -16.288, 17.648], [-4.691, -20.374, 17.582], [-2.262, -19.057, 17.568], [-5.187, -10.213, 19.809], [-2.744, -8.856, 19.809], [-5.675, -7.5, 19.809], [-4.698, -12.925, 19.809], [-2.255, -11.569, 19.809], [-4.21, -15.637, 19.809], [-1.766, -14.281, 19.809], [-3.721, -18.35, 19.809], [-6.652, -16.994, 19.809], [-3.232, -21.062, 19.809], [-6.164, -19.706, 19.809], [-6.652, -9.535, 22.045], [-4.21, -8.178, 22.045], [-1.767, -6.822, 22.045], [-6.164, -12.247, 22.045], [-3.721, -10.891, 22.045], [-5.675, -14.959, 22.045], [-3.232, -13.603, 22.045], [-5.187, -17.672, 22.045], [-2.744, -16.316, 22.045], [-4.698, -20.384, 22.045], [-2.255, -19.028, 22.045]]}, "run_times": ["search of a film's placings with PET-MAD (116 atoms): 90 s on 16 vCPUs (AMD EPYC).", "r²SCAN+rVV10 relaxation of a slab, 5 runs (44 to 116 atoms): 32 to 409 s each on 16 vCPUs (AMD EPYC, Intel Xeon).", "r²SCAN+rVV10 levels of a slab (116 atoms): 77 s on 16 vCPUs (Intel Xeon)."]}